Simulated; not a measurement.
{"formula": "LaMnTeO6", "space_group": "C2/c", "property": "infrared spectrum", "method": {"name": "r²SCAN+U (U = 1.7 eV on Mn), from the harmonic vibrations at Γ and the Born charges, with those charges from Berry phases, and with the electronic permittivity in HSE06", "program": "dft", "known_error": "In our tests of r²SCAN on 200 measured infrared and Raman lines of 41 crystals, half of the frequencies were within 1.6% and nine in ten within 7%, soft ones worst, but no intensity was compared with a measurement; none of those tests was on a magnet."}, "notes": ["In our tests HSE06's electronic permittivity was 5% below the measured one in MnO, and 7 to 25% below PBEsol+U's in four oxides.", "By symmetry, the optical modes are 11Ag + 13Bg, seen in Raman spectra alone; and 13Au + 14Bu, seen in infrared spectra alone.", "Only a few kinds of bond are examined in naming a mode's motion, so it may also stretch others.", "The lines are at their harmonic, transverse frequencies. Stability away from Γ wasn't calculated. Intensities are areas, averaged over directions and for a mole of the formula as it's written. A relative one has the largest as 100, and is null where symmetry forbids the line. Brackets give the direction of the field that is absorbed. Only the main shares of the kinetic energy are given.", "The values leave out spin–orbit coupling.", "The remaining notes are on the crystal's structure and ground state.", "In our tests on oxides, the gap in r²SCAN with a U missed measured ones by 0.5 eV on average, and was about as often too wide as too narrow.", "r²SCAN+U can choose the wrong magnetic order, or give one to a crystal that really has none.", "With a U, an order of the d orbitals can distort a crystal far more than it really does."], "caution": "The crystal's structure or ground state is in some doubt; see the notes after the results.", "structure": {"cell": {"a": 5.342, "b": 8.825, "c": 10.396, "beta": 91.5}, "sites": [["La", "4a", 0, 0, 0], ["Mn", "4e", 0, 0.3284, 0.25], ["Te", "4e", 0, 0.6646, 0.25], ["O", "8f", 0.1253, 0.4956, 0.3534], ["O", "8f", 0.1617, 0.1962, 0.8628], ["O", "8f", 0.1936, 0.1766, 0.3478]], "relaxed_in": "r²SCAN+U (U = 1.7 eV on Mn)", "starting_structure": "a calculated one from the Open Quantum Materials Database"}, "values": {"infrared_active_lines": 27, "strongest_line_cm-1": 503, "its_intensity_km_per_mol": 1172, "total_intensity_km_per_mol": 7155, "highest_polar_longitudinal_frequency_cm-1": 756, "lines": [{"frequency_cm-1": 85, "symmetry": "Ag", "relative_intensity": null, "raman_active": true, "kinetic_energy": "Te 45%, O 36%, Mn 19%"}, {"frequency_cm-1": 86, "symmetry": "Bg", "relative_intensity": null, "raman_active": true, "kinetic_energy": "Te 46%, O 32%, Mn 21%"}, {"frequency_cm-1": 93, "symmetry": "Bu (⊥ b)", "relative_intensity": 1, "raman_active": false, "kinetic_energy": "La 92%"}, {"frequency_cm-1": 93, "symmetry": "Au (∥ b)", "relative_intensity": 0, "raman_active": false, "kinetic_energy": "La 98%"}, {"frequency_cm-1": 111, "symmetry": "Bu (⊥ b)", "relative_intensity": 18, "raman_active": false, "kinetic_energy": "La 56%, O 32%"}, {"frequency_cm-1": 121, "symmetry": "Au (∥ b)", "relative_intensity": 18, "raman_active": false, "kinetic_energy": "La 66%, O 16%"}, {"frequency_cm-1": 125, "symmetry": "Bg", "relative_intensity": null, "raman_active": true, "kinetic_energy": "Te 45%, O 38%, Mn 17%"}, {"frequency_cm-1": 132, "symmetry": "Bu (⊥ b)", "relative_intensity": 13, "raman_active": false, "kinetic_energy": "La 57%, O 27%"}, {"frequency_cm-1": 159, "symmetry": "Bu (⊥ b)", "relative_intensity": 4, "raman_active": false, "kinetic_energy": "O 63%, Mn 22%"}, {"frequency_cm-1": 176, "symmetry": "Bg", "relative_intensity": null, "raman_active": true, "kinetic_energy": "Mn 54%, Te 23%, O 23%"}, {"frequency_cm-1": 182, "symmetry": "Au (∥ b)", "relative_intensity": 0, "raman_active": false, "kinetic_energy": "La 95%"}, {"frequency_cm-1": 189, "symmetry": "Bu (⊥ b)", "relative_intensity": 15, "raman_active": false, "kinetic_energy": "Mn 52%, O 25%, Te 23%"}, {"frequency_cm-1": 199, "symmetry": "Bg", "relative_intensity": null, "raman_active": true, "kinetic_energy": "O 75%, Mn 20%"}, {"frequency_cm-1": 208, "symmetry": "Au (∥ b)", "relative_intensity": 3, "raman_active": false, "kinetic_energy": "O 98%"}, {"frequency_cm-1": 231, "symmetry": "Ag", "relative_intensity": null, "raman_active": true, "kinetic_energy": "O 97%"}, {"frequency_cm-1": 247, "symmetry": "Bu (⊥ b)", "relative_intensity": 39, "raman_active": false, "kinetic_energy": "O 78%, Mn 16%"}, {"frequency_cm-1": 264, "symmetry": "Bu (⊥ b)", "relative_intensity": 22, "raman_active": false, "kinetic_energy": "O 75%, Te 17%"}, {"frequency_cm-1": 271, "symmetry": "Bg", "relative_intensity": null, "raman_active": true, "kinetic_energy": "O 81%, Mn 15%"}, {"frequency_cm-1": 287, "symmetry": "Bg", "relative_intensity": null, "raman_active": true, "kinetic_energy": "O 79%, Te 17%"}, {"frequency_cm-1": 292, "symmetry": "Au (∥ b)", "relative_intensity": 13, "raman_active": false, "kinetic_energy": "O 87%"}, {"frequency_cm-1": 303, "symmetry": "Au (∥ b)", "relative_intensity": 0, "raman_active": false, "kinetic_energy": "O 97%"}, {"frequency_cm-1": 307, "symmetry": "Ag", "relative_intensity": null, "raman_active": true, "kinetic_energy": "O 88%"}, {"frequency_cm-1": 322, "symmetry": "Bu (⊥ b)", "relative_intensity": 4, "raman_active": false, "kinetic_energy": "Mn 44%, Te 28%, O 26%"}, {"frequency_cm-1": 327, "symmetry": "Bg", "relative_intensity": null, "raman_active": true, "kinetic_energy": "Mn 46%, O 28%, Te 27%"}, {"frequency_cm-1": 328, "symmetry": "Ag", "relative_intensity": null, "raman_active": true, "kinetic_energy": "O 97%"}, {"frequency_cm-1": 355, "symmetry": "Au (∥ b)", "relative_intensity": 11, "raman_active": false, "kinetic_energy": "Te 39%, Mn 35%, O 26%"}, {"frequency_cm-1": 360, "symmetry": "Ag", "relative_intensity": null, "raman_active": true, "kinetic_energy": "Mn 41%, Te 36%, O 23%"}, {"frequency_cm-1": 392, "symmetry": "Au (∥ b)", "relative_intensity": 39, "raman_active": false, "kinetic_energy": "O 75%, Mn 24%"}, {"frequency_cm-1": 396, "symmetry": "Ag", "relative_intensity": null, "raman_active": true, "kinetic_energy": "O 83%, Mn 17%", "motion": "stretches Mn–O"}, {"frequency_cm-1": 396, "symmetry": "Bu (⊥ b)", "relative_intensity": 78, "raman_active": false, "kinetic_energy": "O 72%, Te 23%"}, {"frequency_cm-1": 411, "symmetry": "Bu (⊥ b)", "relative_intensity": 0, "raman_active": false, "kinetic_energy": "O 98%"}, {"frequency_cm-1": 419, "symmetry": "Bg", "relative_intensity": null, "raman_active": true, "kinetic_energy": "O 99%"}, {"frequency_cm-1": 421, "symmetry": "Bg", "relative_intensity": null, "raman_active": true, "kinetic_energy": "O 84%, Te 15%", "motion": "stretches Mn–O"}, {"frequency_cm-1": 503, "symmetry": "Au (∥ b)", "relative_intensity": 100, "raman_active": false, "kinetic_energy": "O 85%", "motion": "stretches Mn–O"}, {"frequency_cm-1": 508, "symmetry": "Ag", "relative_intensity": null, "raman_active": true, "kinetic_energy": "O 87%", "motion": "stretches Mn–O"}, {"frequency_cm-1": 535, "symmetry": "Bu (⊥ b)", "relative_intensity": 52, "raman_active": false, "kinetic_energy": "O 82%, Mn 15%", "motion": "stretches Mn–O"}, {"frequency_cm-1": 543, "symmetry": "Bg", "relative_intensity": null, "raman_active": true, "kinetic_energy": "O 95%", "motion": "stretches Te–O and Mn–O"}, {"frequency_cm-1": 548, "symmetry": "Bu (⊥ b)", "relative_intensity": 44, "raman_active": false, "kinetic_energy": "O 89%", "motion": "stretches Te–O"}, {"frequency_cm-1": 549, "symmetry": "Au (∥ b)", "relative_intensity": 15, "raman_active": false, "kinetic_energy": "O 98%", "motion": "stretches Te–O"}, {"frequency_cm-1": 568, "symmetry": "Ag", "relative_intensity": null, "raman_active": true, "kinetic_energy": "O 98%", "motion": "stretches Te–O"}, {"frequency_cm-1": 575, "symmetry": "Bg", "relative_intensity": null, "raman_active": true, "kinetic_energy": "O 92%", "motion": "stretches Te–O"}, {"frequency_cm-1": 589, "symmetry": "Ag", "relative_intensity": null, "raman_active": true, "kinetic_energy": "O 98%", "motion": "stretches Mn–O"}, {"frequency_cm-1": 591, "symmetry": "Au (∥ b)", "relative_intensity": 7, "raman_active": false, "kinetic_energy": "O 98%", "motion": "stretches Mn–O"}, {"frequency_cm-1": 593, "symmetry": "Bu (⊥ b)", "relative_intensity": 56, "raman_active": false, "kinetic_energy": "O 90%", "motion": "stretches Te–O"}, {"frequency_cm-1": 647, "symmetry": "Bg", "relative_intensity": null, "raman_active": true, "kinetic_energy": "O 91%", "motion": "stretches Te–O"}, {"frequency_cm-1": 654, "symmetry": "Au (∥ b)", "relative_intensity": 14, "raman_active": false, "kinetic_energy": "O 95%", "motion": "stretches Te–O"}, {"frequency_cm-1": 662, "symmetry": "Bu (⊥ b)", "relative_intensity": 30, "raman_active": false, "kinetic_energy": "O 92%", "motion": "stretches Te–O"}, {"frequency_cm-1": 663, "symmetry": "Ag", "relative_intensity": null, "raman_active": true, "kinetic_energy": "O 95%", "motion": "stretches Te–O"}, {"frequency_cm-1": 717, "symmetry": "Au (∥ b)", "relative_intensity": 11, "raman_active": false, "kinetic_energy": "O 98%", "motion": "stretches Te–O"}, {"frequency_cm-1": 722, "symmetry": "Ag", "relative_intensity": null, "raman_active": true, "kinetic_energy": "O 98%", "motion": "stretches Te–O"}, {"frequency_cm-1": 737, "symmetry": "Bg", "relative_intensity": null, "raman_active": true, "kinetic_energy": "O 83%", "motion": "stretches Te–O"}]}, "ground_state": {"method": "r²SCAN+U", "program": "dft", "energy_above_hull_meV_per_atom": 0, "magnetic_order": "ferromagnetic", "kind_of_order_is_decided_in_this_method": false}, "notes_on_the_results": {"notes": ["The Born charges, as means over directions and each element's atoms, are 4.53 for La, 3.06 for Mn, 5.16 for Te and −2.13 for O. A line's dipole needn't follow from the mean Born charges, since their principal values run from 2.03 to 3.77 for Mn, from 3.91 to 5.91 for Te and from −3.00 to −1.03 for O.", "The remaining notes are on the crystal's structure and ground state.", "The crystal's relaxation began in space group P-31c with 18 atoms in the primitive cell, and didn't keep that symmetry.", "The magnetic order is undecided, since the lowest states are too close to rank with confidence.", "The gap depends on the order: in r²SCAN+U and on the same k-points, another state, with opposed spins and no net moment, has a gap that is 0.16 eV wider."]}, "run_times": {"this_property": ["r²SCAN+U finite-difference Γ-point phonons with their ground state (18 atoms, 108 k-points, spin-polarised): 8.1 min on 16 vCPUs (AMD EPYC).", "r²SCAN+U single point with Berry-phase polarisation, 28 runs (18 atoms, 196 k-points, spin-polarised): 18 to 64 s each on 16 vCPUs, summing to 22 min.", "HSE06 single point (18 atoms, 32 k-points, spin-polarised): 3.3 min on 16 vCPUs (AMD EPYC).", "HSE06 DFPT permittivity and Born charges with their ground state (18 atoms, 32 k-points, further k-points of its own for the field's response, spin-polarised): 4.5 min on 32 vCPUs (AMD EPYC).", "Together these used 11 vCPU-hours."]}}